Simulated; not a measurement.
{"formula": "Pd15PtBi4", "space_group": "P4/mmm", "property": "plasma frequency and Fermi velocity", "method": {"name": "r²SCAN", "program": "The DFT code and BoltzTraP2 26.3.1", "known_error": "In our tests on 28 metals, its plasma frequencies missed the measured ones by 13% in the median and were mostly too high, most of all in the magnets Fe and FeSn, at 1.7 and 2.6 times the measured."}, "notes": ["BoltzTraP2 interpolated the bands from 1071 irreducible k-points. The sums over the Fermi surface are at 300 K, without spin–orbit coupling. The plasma frequency is Drude's, unscreened. All electrons are taken to have one mean free path λ, which isn't calculated. Correlations that make electrons heavier are left out."], "values": {"plasma_frequency_eV": 2.28, "rms_fermi_velocity_1e5_m_per_s": 2.99, "resistivity_times_mean_free_path_1e-16_ohm_m2": 30.8, "lowest_plasma_frequency_eV": 1.69, "highest_plasma_frequency_eV": 2.52, "resistivity_times_mean_free_path_along_best_axis_1e-16_ohm_m2": 25.1, "resistivity_times_mean_free_path_along_worst_axis_1e-16_ohm_m2": 57.1}, "structure": {"cell": {"a": 4.064, "c": 20.318}, "sites": [["Pd", "1a", 0, 0, 0], ["Pd", "2e", 0, 0.5, 0.5], ["Pd", "2g", 0, 0, 0.2002], ["Pd", "2g", 0, 0, 0.4004], ["Pd", "4i", 0, 0.5, 0.0938], ["Pd", "4i", 0, 0.5, 0.2979], ["Pt", "1c", 0.5, 0.5, 0], ["Bi", "2h", 0.5, 0.5, 0.187], ["Bi", "2h", 0.5, 0.5, 0.3961]], "relaxed_in": "r²SCAN", "starting_structure": "a calculated one from the Alexandria database"}, "ground_state": {"method": "r²SCAN", "program": "dft", "energy_above_hull_meV_per_atom": 15, "magnetic_order": "none"}, "notes_on_the_results": {"notes": ["The plasma frequency is 2.52 eV in the ab plane and 1.69 along c, with a root mean square of 2.28. On their own k-mesh, these sums have 0.37 states per eV and atom at the Fermi level.", "The resistivity times λ is 25.1 × 10⁻¹⁶ Ω m² in the ab plane and 57.1 along c, with a harmonic mean of 30.8.", "The remaining notes are on the crystal's structure and ground state.", "Spin–orbit coupling takes the ground state's density of states at the Fermi level from 0.37 to 0.47 per eV per atom."]}, "run_times": {"this_property": ["r²SCAN single point with band energies, 11 runs (20 atoms, 128 k-points): from 14 s (bands at 84 k-points) to 2.0 min (bands at 320 k-points) on 16 vCPUs, summing to 11 min.", "BoltzTraP2, band interpolation and Boltzmann transport, 5 runs (20 atoms, 17 bands): from 2 s (40 irreducible k-points) to 11 s (1,071 irreducible k-points) on 4 vCPUs (AMD EPYC), summing to 25 s.", "Together these used 3.0 vCPU-hours."]}}